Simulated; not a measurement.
{"formula": "K3Ac2BiO6", "space_group": "C2/m", "property": "spin–orbit splittings at the band edges", "method": {"name": "r²SCAN with spin–orbit coupling", "program": "dft", "known_error": "In our tests on 11 semiconductors with no atom heavier than tellurium, r²SCAN's split-off energies were typically 5% under the measured ones (in Carrier and Wei, arXiv:cond-mat/0403409), while its gaps are usually too narrow, and its spin splittings have had only one test against measurement (Sakano et al., arXiv:1205.3005)."}, "notes": ["The bands, and so the gap, were made self-consistent with spin–orbit coupling, with no atom moved.", "The crystal has an inversion, which with time reversal keeps every level twofold, so no band's spins are split.", "Coordinates of k are in the reciprocal axes of the conventional cell.", "The remaining notes are on the crystal's structure and ground state.", "With spin–orbit coupling a gap in r²SCAN is usually too narrow, so it needn't be nearer the real one than the gap without."], "values": {"r²SCAN_gap_without_the_coupling_eV": 3.97, "r²SCAN_gap_with_the_coupling_eV": 3.36, "valence_top_at": "near k = (0, 0.37, 0.5)", "conduction_bottom_at": "zone-boundary point k = (0, 1, 0)", "valence_spin_splitting_meV": 0, "valence_spin_splitting_coefficient_α_eV_Å": 0, "conduction_spin_splitting_meV": 0, "conduction_spin_splitting_coefficient_α_eV_Å": 0}, "structure": {"cell": {"a": 6.506, "b": 11.276, "c": 6.623, "beta": 108.91}, "sites": [["K", "2a", 0, 0, 0], ["K", "4g", 0, 0.3417, 0], ["Bi", "2d", 0, 0.5, 0.5], ["Ac", "4h", 0, 0.1672, 0.5], ["O", "4i", 0.241, 0, 0.6991], ["O", "8j", 0.2284, 0.338, 0.7004]], "relaxed_in": "r²SCAN", "starting_structure": "a calculated one from the Alexandria database"}, "ground_state": {"method": "r²SCAN", "program": "dft", "energy_above_hull_meV_per_atom": 63, "magnetic_order": "none"}, "notes_on_the_results": {"notes": ["Without the coupling, neither edge is a threefold level that lies clear of the other bands, so no split-off energy is given.", "The remaining notes are on the crystal's structure and ground state.", "Without spin–orbit coupling, a wide gap in r²SCAN of an oxide of Bi is typically within about 10% of the measured edge of absorption."]}, "run_times": {"this_property": ["r²SCAN+SOC single point with band energies (12 atoms, 36 k-points, with a search for the band edges over many further k-points): 3.8 min on 16 vCPUs (Intel Xeon)."]}}